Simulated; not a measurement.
{"film": "Co", "face": "Co(0001)", "precursor": "Co(Me-amd)2", "co_reactants": ["NH3"], "abbreviations": {"HMe-amd": "N,N'-dimethylacetamidine, C4H10N2", "Me-amd": "N,N'-dimethylacetamidinate, C4H9N2"}, "about": "A calculated cycle of thermal atomic layer deposition (ALD), in growth on one face of the film itself, so it says nothing of nucleation on another material. Its values are calculated, and use a measurement only where they say so. The precursor and the process may never have been tried, and volatility wasn't calculated. * marks an adsorbed species, (g) a gas and (s) a solid. Formulas show which atoms are joined, and no multiple bonds.", "caveat": "In rev-vdW-DF2's tests of this slab with Cl, CO and an adatom, a finer k-mesh than the energies' moved an energy of adsorption by up to 0.02 eV (1.2%), a wider cell (where the site was the same) by 0.01 eV (0.7%), and more held layers by 0.02 eV (0.9%), where the percentages are of those energies' mean size. r²SCAN+rVV10 makes the clean slab a stronger magnet than rev-vdW-DF2 does (1.80 μB an atom against 1.67), and can stand apart on it: counted from CH₄ and H₂, it puts a C atom 0.67 eV higher, against at most 0.13 on the pure metals without spin.", "series": ["Thermal ALD on Co(0001) with NH3, in which the metal's precursor changes", "Thermal ALD on Co(0001) from Co(Me-amd)2, in which the co-reactant changes", "Thermal ALD from Co(Me-amd)2 and NH3, in which the film or its face changes"], "conditions": "Co(Me-amd)2 at 10 Pa for 2 s, then NH3 at 100 Pa for 10 s, each followed by 5 s in vacuum.", "method": {"slab": "The slab was cut from the crystal at rev-vdW-DF2's lattice (a = 2.478, c = 4.003 Å), and is 6.0 Å thick, with its lowest 50% of atoms held. It's a magnet in rev-vdW-DF2, with up to 1.7 μB on an atom, and the learned potentials that proposed its structures take no spin.", "dft": "Plane-wave PAW DFT in our DFT code. Each adsorbed fragment and each step was calculated alone on a slab about 11 to 14 Å wide. Learned potentials proposed poses and paths, and rev-vdW-DF2 gave the structures and the adsorbates' harmonic vibrations. r²SCAN+rVV10, optB88-vdW and RPBE are single points on those. optB88-vdW is close kin to rev-vdW-DF2, so their agreement shows little. RPBE has no dispersion, and can leave a molecule unbound on those structures, which acts as a false barrier to its landing, so its kinetics means little for bulky precursors.", "network": "The steps were listed by rule: the loss of each ligand, the scissions of small fragments, chosen transfers of H and of ligands, and the ways to volatile products. A step outside that list may be faster. A metal complex or silane that any of our cycles doses is taken only in the pose in which it lands, even where a step makes it on the face. Some have a form that is lower by 0.2 to about 2 eV, so such a step can be far too slow. A larger ligand breaks down only by the one or two routes that a rough search with the learned potential PET-MAD found easiest, and takes H in one order. That choice matters: for one Ru precursor, adding other cycles' carbon fragments cut the growth 7 to 600 times, and the precursor's own deposition thousands of times.", "rates": "Harmonic transition-state theory, on the adsorbates' own modes less a saddle's lowest, with those under 50 cm⁻¹ raised to that, and ideal gases with their full entropy. There's no tunnelling, and equivalent paths count once. Diffusion and a molecule's landing in its adsorbed state are assumed to have no barrier. An atom joins or leaves a solid, with no barrier, as a bare adatom. On a flat face a lone one usually lies well above the solid, so the last ligand may leave more easily at a real step or island. A metal atom can also do so with one of the face's O, as at a kink, and in a further run with one halogen. Either can give etching, which may or may not be real. Where DFT's layers of a compound film's own elements, or of Al or Zn, gather into islands, atoms also pass straight between those and the solids, which can speed etching as well as growth, though a step's values are a lone adatom's. Other atoms first have to leave theirs.", "simulation": "Our own mean-field rate equations, with 15 sites a nm² and nothing fitted to measurements, ran from the clean face for up to 100 cycles. Residues can go on building up for thousands, so even a growth that isn't marked as still changing may later fall, or stop. By-products never return, one with a metal, Si or B but no C or H leaves no faster than its vapour pressure in that functional allows (where it isn't also a reactant, and the calculated solids and 100 Pa of O2 can make it up; RPBE's is often many powers of ten above the others', and can give false etching), and the face keeps its structure. In a cycle, residues stay on top and block the face, and a solid that their chemical potentials favour is only noted. The precursor was also run by itself, on the steps that all its cycles on this face share, and once more with its metal's carbides, nitrides, oxides and phosphides free to grow and one atomic layer of the film within reach. Any carbon of its own can also become graphite, with no barrier, in a third such run, and in no other. In those three its own O, and its N except on a nitride, are crowded as its other fragments are. No other solid has a surface of its own, so the model can miss the growth of an oxide that ends a real window. The cycles ended sooner only where they repeated exactly, or were very slow to integrate. Any others are marked as still changing if their deposit varied by over 5% plus 0.005 atoms a nm² in the last 30, unless they swing. A swing's mean can depend on the time steps. Bare foreign adatoms that are under 1e-20 a site name no solid, unless the face also holds islands of them, or bare carbon chains.", "crowding": "A fragment's binding weakens as in DFT's layers of it, or of one with the same two or more atoms other than H, and steeply beyond the densest, which a small cell can make too sharp for a large ligand. Any other, and NH3, is raised by the layer's spreading pressure times its van der Waals footprint, and if it's volatile by at most its binding. Any attraction in DFT's layers is left out, unless single atoms gather into islands. A gas with a calculated vapour pressure counts as volatile above 1e-4 Pa, a sharp switch that can itself start or stop the growth. Only this cycle's own layers lend their curves, so another cycle on this face may crowd the same fragment differently. A molecule that may lie on top of the layer takes almost no room, so one that evaporates slowly can pile up past a layer. A metal complex's saddle is raised as its reactants are, and any other by the mean of its two sides. There are no hydrogen bonds between unlike species, so NH3 and H2O are hindered too much. In 5678 of our rev-vdW-DF2 calculations of a fragment or a saddle in a layer of another, made after this rule was chosen, the mean rise was 0.52 eV, and 0.80 eV by this rule, whose mean error was 0.50 eV (77% of the rises' mean size). 40% of those layers were of O, CO, Cl or F, and 75% on pure metals. A full layer can jam, since a step's products need their whole size in it, which can give a false lack of growth. Growth can be very sensitive to those sizes: making one residue 7% smaller cut one cycle's a hundredfold, and giving fragments that differ only in H their own sizes, in place of one, moved some onsets by over 200 K, in several functionals alike. The model also assumes that H crowds only H, that bare metal atoms crowd only each other, that a co-reactant's own O, N, halogen, Si, B, Al or Zn species crowd only each other (but for O beside a halide or oxide precursor), and that all the rest crowd each other. In DFT's layers those groups do crowd each other. The assumption stands in for a real layer's defects and for reactions on top of it, so the groups' amounts can add up to more than a real face holds. One further run has a single group. Where a layer was calculated in two cells, and its lone fragment binds more strongly in the wider one than in the narrower, that gain is left out, as is any smaller repulsion."}, "checks_against_measurements": ["This model missed our pass mark against published processes (70% of each outcome right, and temperatures within 50 K, better than guessing their median and 75% in order). So did an earlier version, whose cases guided its changes. It ran at its own doses, on flat faces, and is fitted to no case, but wasn't built blind to any. Growth counted, self-limited or not, at any temperature that the paper tried, unless one foreign solid stayed favoured. The figures are rev-vdW-DF2's. Its new cases are too few for a pass. Of 6 processes that grew the metal, it grew it in 3, but all of those are just old cases with one more dose. In 6 that grew an oxide or a nitride, it grew no metal, but nothing else either. For 7 precursors, its temperatures of decomposition were a mean 219 K from the published ones (42% of the absolute temperature; +162 K with its sign), or 120 K (23%; +40 K) if their carbon can become graphite, against 85 K for guessing their median. Many of the published ones are only upper bounds, and one is disputed. On the old cases, which are no test of the changes, it grew the metal in 19 of the 24 that did (RPBE in 4, and rev-vdW-DF2 in 2 if every adsorbate crowds every other), and wrongly in 3 of the 11 that didn't. It was off by 78 K (16%; +58 K) in 18 lowest reported temperatures of growth, against 47 K for guessing, and by 267 K (50%; +255 K) in 8 of decomposition, or 126 K (24%; +37 K) with graphite, against 86 K. Temperatures outside 50 to 650 °C count as those ends, and without graphite 9 of the 15 precursors didn't decompose below 650 °C. Most of the processes that grew the metal burn the ligands of Ru, Rh or Ir, and none confirms the model's growth from a chloride, or of a silicide or an aluminide.", "The model also missed our pass mark on published processes for Co, Cu, Ni, Pt, W and four nitrides, with no silicide or aluminide among them. They were listed beforehand, but the model was then changed after runs on closely related cycles, and a few weren't calculated. In rev-vdW-DF2 it grew the metal in 13 of 15 that did (7 if every adsorbate crowds every other, and 4 in RPBE), though two of those were only a Cu precursor's own decomposition. The count stayed at 13 until more of nitrogen's steps were added, which made it 14, but that came after these results had been seen, so the gain is no test. It grew the metal in just 2 of 12 more that had been set aside as poorer tests. It grew a conducting nitride in 2 of 10 that did, and only from 450 °C. Of 28 that gave an oxide, another nitride or nothing, it wrongly grew the conductor in 11 (4 with that crowding), and nothing in 14. With O₂ or O₃ as the only co-reactant, all 12 processes of Co, Cu, Ni and W really gave oxides, but it gave the metal in 7. It was off by a mean 122 K (23% of the absolute temperature; +89 K with its sign) in 11 lowest reported temperatures of growth, most of all on the nitrides, against 79 K for guessing their median. In 11 temperatures of decomposition, many only bounds and none on Cu or Ni, it was off by 264 K (51%; +264 K), or 135 K (26%; +84 K) with graphite, against 66 K. Those figures count as 650 °C the 2 that didn't grow below that, and the 7 that didn't decompose (1 with graphite).", "Against the tabulated enthalpies of 26 whole reactions of 12 precursors (halides, carbonyls and RuO₄), for each molecule of precursor, the mean absolute error was 1.57 eV (47% of the mean size) in rev-vdW-DF2, 1.59 (47%) in r²SCAN+rVV10, 1.94 (57%) in optB88-vdW and 1.76 (52%) in RPBE. Every one was too far uphill in every method, so the methods' spread doesn't show this error. VASP repeated three of them in all but RPBE, and was a further 0.05 to 0.36 eV uphill (2% to 13% of the error). In rev-vdW-DF2, 93 differences between them of over 0.3 eV (5.1 on average) were 15% off, and 95% had the right sign. So rev-vdW-DF2 missed our pass mark (0.5 eV and 15%). For 3 that burn two precursors' ligands, the mean absolute error was 5.53 eV (8.9% of the mean size) in rev-vdW-DF2, 4.46 (7.1%) in r²SCAN+rVV10, 5.67 (9.1%) in optB88-vdW and 4.88 (7.8%) in RPBE. So rev-vdW-DF2 missed our pass mark (the same).", "Against 15 barriers of small molecules on Ru, Rh, Ir and NiAl, derived from measurements (three are those of functionals that match molecular beams, one of them RPBE), the mean absolute error was 0.41 eV (46% of the mean size) in rev-vdW-DF2, 0.50 (55%) in r²SCAN+rVV10, 0.35 (39%) in optB88-vdW and 0.16 (18%) in RPBE. On average rev-vdW-DF2 put the 7 from the gas 0.56 eV (77%) too low, the 5 splittings on the surface 0.29 eV (31%) too low and the 3 recombinations 0.28 eV (22%) too high. In rev-vdW-DF2, 29 differences between them of over 0.2 eV (0.87 on average) were 58% off, and 86% had the right sign. So rev-vdW-DF2 missed our pass mark (0.2 eV and 25%, with differences under 50% off and 85% right in sign). RPBE met it. Trends between faces are barely tested. No measured case had a halogen, a precursor or a large ligand, or was on Mo or a silicide.", "Against 9 binding energies of H, O and small molecules on Ru, Rh and Ir, derived from measurements, the mean absolute error was 0.33 eV (29% of the mean size) in rev-vdW-DF2, 0.49 (43%) in r²SCAN+rVV10, 0.33 (29%) in optB88-vdW and 0.29 (25%) in RPBE. In rev-vdW-DF2, all of them were too strong. RPBE's error is mostly that of NH₃ and two alkanes, which it binds too weakly or not at all. In rev-vdW-DF2, 7 differences between them of over 0.2 eV (0.61 on average) were 25% off, and 100% had the right sign. So rev-vdW-DF2 missed our pass mark (0.2 eV and 25%, with differences under 50% off and 85% right in sign). Trends between faces are barely tested. No measured case had a halogen, a precursor or a large ligand, or was on Mo or a compound."], "this_network": {"fragments": 59, "steps": {"with a saddle": 97, "left out for want of a value": 1}, "layers": 12, "left_out": ["CH3NH2* → CH3* + NH2*"]}, "how_steps_are_given": "Each functional's list is the reaction energy and the barrier (electronic, in eV), and log10 of the rate constant per second at 200, 300 and 400 °C. All are for the bare face, and count from reactants that lie apart, so crowding changes them. A rate is the constant times each reactant's coverage, and a landing's is for one site at its dose's pressure. The bonds and the prefactor are rev-vdW-DF2's, and the prefactor goes with the electronic barrier at 300 °C. The lists of fastest steps rank only scissions, chosen transfers and desorption, and not additions or most other reverse steps, which may be faster.", "cycle": {"simulation": "rev-vdW-DF2's at 375 °C", "outcome": "self-limited growth", "its last cycle's balance for each Co atom, to two figures, without traces but with side reactions, which an endless supply of gas can make huge": "Co(Me-amd)2(g) + 8.1 NH3(g) → Co(s) + 8 HCN(g) + 17 H2(g) + 2 N2(g)", "route": "One closed route along that cycle's net flows, for one unit of Co. Others run beside it, so its net reaction needn't be the balance.", "net": {"reaction": "Co(Me-amd)2(g) + 4 NH3(g) → Co(s) + 8 HCN(g) + 11 H2(g)", "electronic energy, and free energy at 200, 300 and 400 °C with each gas at 1 bar, in eV": {"rev-vdW-DF2": [15.04, 3.38, 1.53, -0.36], "r²SCAN+rVV10": [16.85, 5.19, 3.33, 1.45], "optB88-vdW": [14.41, 2.75, 0.89, -0.99], "RPBE": [13.36, 1.7, -0.16, -2.04]}, "agreement": "The functionals disagree on the sign at 300 °C, where they differ by up to 3.49 eV, or 236% of its mean size.", "by_other_methods": {"about": "Enthalpy at 298 K, partly from measurement. The gases and the solid's free atoms are in each method, in Gaussians, with rev-vdW-DF2's vibrations. The atoms condense by their elements' measured enthalpies of sublimation (CRC Handbook, 2000), and a compound forms from its elements in rev-vdW-DF2. It has no spin–orbit coupling, whose lowering of a heavy atom would put deposition further downhill. No rate or simulation uses it. Against the tabulated enthalpies of 12 reductions of gaseous halides and oxides by H₂, the mean absolute error was 0.46 eV (20% of the mean size) in ωB97M-V, 0.55 (23%) in ωB97M(2) and 0.35 (15%) in CCSD(T). So ωB97M-V missed our pass mark (0.5 eV and 15%). On the 26 reactions by which the slabs' methods were checked, the mean absolute error was 0.72 eV (21% of the mean size) in ωB97M-V, 0.85 (25%) in ωB97M(2) and 0.32 (9.4%) in CCSD(T). On the 3 that burn ligands, the mean absolute error was 1.68 eV (2.7% of the mean size) in ωB97M-V, 1.68 (2.7%) in ωB97M(2) and 0.32 (2.1%) in CCSD(T) (on the 1 that gave a value). No scored case had Rh or Ir. The double hybrid ωB97M(2) can break down on Ni and Co complexes: it gives 4.0 eV for Ni(CO)4 → Ni + 4 CO, over twice CCSD(T)'s 1.9. No scored case had Co.", "enthalpy_at_25_°C_eV": {"ωB97M-V": 12.3, "ωB97M(2)": 11.81}}}, "doses": [{"dose": "Co(Me-amd)2", "sum": "Co(Me-amd)2(g) → Co(s) + 4 HCN(g) + 7 H2(g) + 4 C*", "steps": [{"step": "Co(Me-amd)2(g) → Co(Me-amd)2*", "rev-vdW-DF2": [-3.46, 0.0, 3.7, 3.7, 3.7], "r²SCAN+rVV10": [-3.56, 0.0, 3.7, 3.7, 3.7], "optB88-vdW": [-3.42, 0.0, 3.7, 3.7, 3.7], "RPBE": [0.11, 0.11, -9.7, -9.4, -9.1]}, {"step": "Co(Me-amd)2* → Co(CH3NC(CH3)NCH2)(Me-amd)* + H*", "rev-vdW-DF2": [-0.06, 0.66, 7.4, 8.3, 9.0], "r²SCAN+rVV10": [0.13, 0.83, 5.5, 6.8, 7.7], "optB88-vdW": [0.06, 0.78, 6.1, 7.3, 8.1], "RPBE": [0.32, 1.0, 3.8, 5.4, 6.5], "bonds_at_the_saddle": "C–H 1.49 Å", "log10_prefactor": 14.2}, {"step": "Co(CH3NC(CH3)NCH2)(Me-amd)* → Co(Me-amd)* + CH3NC(CH3)NCH2*", "rev-vdW-DF2": [0.12, 0.94, 4.4, 6.2, 7.4], "r²SCAN+rVV10": [-0.26, 0.5, 9.1, 10.0, 10.7], "optB88-vdW": [0.0, 0.89, 4.9, 6.6, 7.7], "RPBE": [-0.83, 0.72, 6.8, 8.1, 9.1], "bonds_at_the_saddle": "Co–N 3.36 Å", "log10_prefactor": 14.4}, {"step": "Co(Me-amd)* → Co* + Me-amd*", "rev-vdW-DF2": [0.01, 0.22, 10.8, 11.1, 11.4], "r²SCAN+rVV10": [-0.04, 0.31, 9.8, 10.4, 10.8], "optB88-vdW": [0.03, 0.2, 11.0, 11.3, 11.6], "RPBE": [0.01, 0.17, 11.2, 11.5, 11.7], "bonds_at_the_saddle": "Co–N 2.85 Å", "log10_prefactor": 13.1}, {"step": "Me-amd* → CH3NC(CH3)NCH2* + H*", "rev-vdW-DF2": [-0.08, 0.61, 8.0, 8.9, 9.5], "r²SCAN+rVV10": [0.13, 0.75, 6.4, 7.6, 8.4], "optB88-vdW": [-0.01, 0.71, 6.9, 8.0, 8.8], "RPBE": [0.08, 0.76, 6.4, 7.5, 8.4], "bonds_at_the_saddle": "C–H 1.53 Å", "log10_prefactor": 14.2}, {"step": "CH3NC(CH3)NCH2* → CH3NC(CH3)NCH* + H*", "times": "2", "rev-vdW-DF2": [-0.24, 0.3, 11.1, 11.5, 11.8], "r²SCAN+rVV10": [-0.26, 0.26, 11.6, 11.9, 12.1], "optB88-vdW": [-0.15, 0.42, 9.9, 10.5, 10.9], "RPBE": [-0.13, 0.43, 9.8, 10.4, 10.8], "bonds_at_the_saddle": "C–H 1.58 Å", "log10_prefactor": 14.2}, {"step": "CH3NC(CH3)NCH* → CH3NC(CH3)NC* + H*", "times": "2", "rev-vdW-DF2": [-0.18, 1.0, 3.0, 4.6, 5.7], "r²SCAN+rVV10": [-0.09, 1.31, -0.3, 1.9, 3.4], "optB88-vdW": [-0.19, 1.11, 1.9, 3.7, 4.9], "RPBE": [-0.34, 1.42, -1.4, 0.9, 2.6], "bonds_at_the_saddle": "C–H 1.62 Å", "log10_prefactor": 13.4}, {"step": "CH3NC(CH3)NC* → CH2NC(CH3)NC* + H*", "times": "2", "rev-vdW-DF2": [0.01, 0.74, 5.8, 7.0, 7.8], "r²SCAN+rVV10": [-0.23, 0.78, 5.4, 6.6, 7.5], "optB88-vdW": [0.17, 0.86, 4.5, 5.9, 6.8], "RPBE": [0.43, 0.99, 3.1, 4.7, 5.8], "bonds_at_the_saddle": "C–H 1.54 Å", "log10_prefactor": 13.5}, {"step": "CH2NC(CH3)NC* → CHNC(CH3)NC* + H*", "times": "2", "rev-vdW-DF2": [-0.24, 0.38, 10.2, 10.7, 11.1], "r²SCAN+rVV10": [0.02, 0.54, 8.5, 9.3, 9.9], "optB88-vdW": [-0.21, 0.42, 9.7, 10.3, 10.8], "RPBE": [-0.25, 0.46, 9.3, 10.0, 10.5], "bonds_at_the_saddle": "C–H 1.59 Å", "log10_prefactor": 14.0}, {"step": "CHNC(CH3)NC* → CNC(CH3)NC* + H*", "times": "2", "rev-vdW-DF2": [-0.55, 0.23, 12.5, 12.8, 13.0], "r²SCAN+rVV10": [-0.6, 0.12, 13.0, 13.1, 13.1], "optB88-vdW": [-0.53, 0.27, 12.1, 12.4, 12.7], "RPBE": [-0.7, 0.07, 13.0, 13.1, 13.1], "bonds_at_the_saddle": "C–H 1.39 Å", "log10_prefactor": 14.8}, {"step": "CNC(CH3)NC* → CNC(CH2)NC* + H*", "times": "2", "rev-vdW-DF2": [0.61, 1.38, -1.5, 0.8, 2.4], "r²SCAN+rVV10": [0.6, 1.53, -3.1, -0.5, 1.3], "optB88-vdW": [0.64, 1.55, -3.3, -0.7, 1.1], "RPBE": [0.74, 2.1, -9.2, -5.5, -3.0], "bonds_at_the_saddle": "C–H 1.53 Å", "log10_prefactor": 13.0}, {"step": "CNC(CH2)NC* → CH2CNC* + CN*", "times": "2", "rev-vdW-DF2": [0.28, 1.16, 0.7, 2.7, 4.1], "r²SCAN+rVV10": [0.17, 1.3, -0.8, 1.5, 3.1], "optB88-vdW": [0.38, 1.28, -0.6, 1.7, 3.2], "RPBE": [0.86, 1.76, -5.8, -2.6, -0.4], "bonds_at_the_saddle": "N–C 1.98 Å", "log10_prefactor": 12.9}, {"step": "CH2CNC* → CH2C* + CN*", "times": "2", "rev-vdW-DF2": [-0.82, 0.32, 10.4, 11.0, 11.4], "r²SCAN+rVV10": [-1.02, 0.19, 11.8, 12.2, 12.4], "optB88-vdW": [-0.85, 0.3, 10.6, 11.2, 11.6], "RPBE": [-0.83, 0.27, 11.0, 11.5, 11.8], "bonds_at_the_saddle": "N–C 1.78 Å", "log10_prefactor": 13.9}, {"step": "CH2C* → CHC* + H*", "times": "2", "rev-vdW-DF2": [-0.21, 0.66, 7.3, 8.3, 8.9], "r²SCAN+rVV10": [-0.42, 0.54, 8.5, 9.3, 9.8], "optB88-vdW": [-0.1, 0.79, 5.9, 7.1, 8.0], "RPBE": [-0.03, 0.85, 5.3, 6.6, 7.5], "bonds_at_the_saddle": "C–H 1.37 Å", "log10_prefactor": 14.0}, {"step": "CHC* → CH* + C*", "times": "2", "rev-vdW-DF2": [0.49, 1.36, -1.0, 1.4, 3.2], "r²SCAN+rVV10": [1.23, 1.84, -6.2, -2.9, -0.5], "optB88-vdW": [0.47, 1.36, -1.1, 1.3, 3.1], "RPBE": [0.66, 1.48, -2.4, 0.3, 2.2], "bonds_at_the_saddle": "C–C 1.91 Å", "log10_prefactor": 13.3}, {"step": "CH* → C* + H*", "times": "2", "rev-vdW-DF2": [0.28, 1.03, 3.3, 5.1, 6.3], "r²SCAN+rVV10": [0.4, 1.22, 1.3, 3.4, 4.9], "optB88-vdW": [0.33, 1.09, 2.7, 4.5, 5.9], "RPBE": [0.44, 1.2, 1.6, 3.6, 5.1], "bonds_at_the_saddle": "C–H 1.66 Å", "log10_prefactor": 14.2}, {"step": "CN* + H* → HCN*", "times": "4", "rev-vdW-DF2": [-0.03, 0.89, 4.2, 5.9, 7.0], "r²SCAN+rVV10": [0.04, 1.07, 2.4, 4.3, 5.7], "optB88-vdW": [-0.03, 0.91, 4.0, 5.7, 6.9], "RPBE": [-0.04, 0.91, 4.0, 5.7, 6.9], "bonds_at_the_saddle": "C–H 1.60 Å", "log10_prefactor": 13.7}, {"step": "HCN* → HCN(g)", "times": "4", "rev-vdW-DF2": [1.91, 1.91, -3.1, 0.4, 2.8], "r²SCAN+rVV10": [2.08, 2.08, -4.9, -1.1, 1.5], "optB88-vdW": [1.76, 1.76, -1.4, 1.7, 3.9], "RPBE": [1.01, 1.01, 6.5, 8.3, 9.5], "log10_prefactor": 17.2}, {"step": "2 H* → H2*, with no saddle by assumption", "times": "7", "note": "Many starts of H2* fell apart as they relaxed on the learned potential PET-MAD, so the simulation lets it split and rejoin with no saddle, beside any path that has one. DFT didn't test that.", "reaction_energy_eV": {"rev-vdW-DF2": 0.81, "r²SCAN+rVV10": 0.94, "optB88-vdW": 0.78, "RPBE": 0.78}}, {"step": "H2* → H2(g)", "times": "7", "rev-vdW-DF2": [0.29, 0.29, 11.6, 12.0, 12.3], "r²SCAN+rVV10": [0.34, 0.34, 11.0, 11.6, 11.9], "optB88-vdW": [0.22, 0.22, 12.4, 12.7, 12.9], "RPBE": [0.02, 0.02, 13.0, 13.1, 13.1], "log10_prefactor": 14.6}, {"step": "Co* → Co(s)", "reaction_energy_eV": {"rev-vdW-DF2": -1.03, "r²SCAN+rVV10": -0.95, "optB88-vdW": -0.98, "RPBE": -0.94}}]}, {"dose": "NH3", "sum": "4 NH3(g) + 4 C* → 4 HCN(g) + 4 H2(g)", "steps": [{"step": "NH3(g) → NH3*", "times": "4", "rev-vdW-DF2": [-0.91, 0.0, 5.3, 5.2, 5.2], "r²SCAN+rVV10": [-0.98, 0.0, 5.3, 5.2, 5.2], "optB88-vdW": [-0.9, 0.0, 5.3, 5.2, 5.2], "RPBE": [-0.41, 0.0, 5.3, 5.2, 5.2]}, {"step": "NH3* → NH2* + H*", "times": "4", "rev-vdW-DF2": [-0.07, 1.14, 2.2, 4.0, 5.3], "r²SCAN+rVV10": [-0.19, 1.14, 2.2, 4.0, 5.3], "optB88-vdW": [-0.04, 1.2, 1.5, 3.5, 4.8], "RPBE": [0.12, 1.34, 0.1, 2.3, 3.8], "bonds_at_the_saddle": "N–H 1.46 Å", "log10_prefactor": 14.0}, {"step": "NH2* → NH* + H*", "times": "4", "rev-vdW-DF2": [-0.47, 0.68, 7.5, 8.5, 9.1], "r²SCAN+rVV10": [-0.31, 0.76, 6.7, 7.8, 8.5], "optB88-vdW": [-0.42, 0.76, 6.6, 7.7, 8.5], "RPBE": [-0.29, 0.81, 6.1, 7.3, 8.1], "bonds_at_the_saddle": "N–H 1.35 Å", "log10_prefactor": 14.4}, {"step": "NH* → H* + N*", "times": "4", "rev-vdW-DF2": [0.06, 1.19, 2.1, 4.1, 5.5], "r²SCAN+rVV10": [0.38, 1.5, -1.3, 1.3, 3.1], "optB88-vdW": [0.1, 1.23, 1.6, 3.6, 5.1], "RPBE": [0.2, 1.3, 0.8, 3.0, 4.6], "bonds_at_the_saddle": "N–H 1.49 Å", "log10_prefactor": 14.5}, {"step": "C* + H* → CH*", "times": "4", "rev-vdW-DF2": [-0.28, 0.75, 5.6, 7.0, 8.0], "r²SCAN+rVV10": [-0.4, 0.82, 4.9, 6.4, 7.5], "optB88-vdW": [-0.33, 0.76, 5.5, 7.0, 8.0], "RPBE": [-0.44, 0.75, 5.6, 7.0, 8.0], "bonds_at_the_saddle": "C–H 1.66 Å", "log10_prefactor": 13.7}, {"step": "CH* + N* → HCN*", "times": "4", "rev-vdW-DF2": [0.03, 1.24, -0.1, 2.2, 3.9], "r²SCAN+rVV10": [-0.79, 0.91, 3.4, 5.1, 6.3], "optB88-vdW": [0.06, 1.26, -0.3, 2.0, 3.7], "RPBE": [-0.16, 1.16, 0.8, 3.0, 4.5], "bonds_at_the_saddle": "C–N 1.89 Å", "log10_prefactor": 13.1}, {"step": "HCN* → HCN(g)", "times": "4", "values": "as above"}, {"step": "2 H* → H2*, with no saddle by assumption", "times": "4", "values": "as above"}, {"step": "H2* → H2(g)", "times": "4", "values": "as above"}]}]}, "competing_reactions": {"fastest_steps_of_each_reactant_and_ligand": {"Co(Me-amd)2*": [{"step": "Co(Me-amd)2* → Co(CH3NC(CH3)NCH2)(Me-amd)* + H*", "values": "as above"}, {"step": "Co(Me-amd)2* → Co(Me-amd)* + Me-amd*", "rev-vdW-DF2": [0.13, 1.0, 4.1, 5.9, 7.2], "r²SCAN+rVV10": [-0.25, 0.67, 7.6, 8.8, 9.6], "optB88-vdW": [0.07, 0.94, 4.6, 6.4, 7.6], "RPBE": [-0.59, 0.7, 7.3, 8.5, 9.4], "bonds_at_the_saddle": "Co–N 2.70 Å", "log10_prefactor": 14.7}, {"step": "Co(Me-amd)2* + H* → Co(Me-amd)* + HMe-amd*", "rev-vdW-DF2": [0.54, 1.95, -5.2, -1.6, 0.9], "r²SCAN+rVV10": [0.25, 1.79, -3.4, -0.2, 2.1], "optB88-vdW": [0.5, 1.93, -4.9, -1.4, 1.1], "RPBE": [-0.04, 1.48, -0.2, 2.5, 4.4], "bonds_at_the_saddle": "Co–N 3.67 Å, N–H 1.38 Å", "log10_prefactor": 15.6}, {"step": "Co(Me-amd)2* → Co(Me-amd)2(g)", "rev-vdW-DF2": [3.46, 3.46, -11.6, -5.3, -0.8], "r²SCAN+rVV10": [3.56, 3.56, -12.6, -6.1, -1.6], "optB88-vdW": [3.42, 3.42, -11.2, -4.9, -0.5], "RPBE": [-0.11, 0.0, 13.0, 13.1, 13.1], "log10_prefactor": 25.2}], "NH3*": [{"step": "NH3* → NH3(g)", "rev-vdW-DF2": [0.91, 0.91, 6.7, 8.2, 9.2], "r²SCAN+rVV10": [0.98, 0.98, 6.0, 7.6, 8.7], "optB88-vdW": [0.9, 0.9, 6.8, 8.2, 9.2], "RPBE": [0.41, 0.41, 12.1, 12.6, 12.9], "log10_prefactor": 16.2}, {"step": "Me-amd* + NH3* → HMe-amd* + NH2*", "rev-vdW-DF2": [0.34, 0.87, 3.3, 4.7, 5.6], "r²SCAN+rVV10": [0.31, 1.04, 1.5, 3.2, 4.3], "optB88-vdW": [0.39, 0.91, 2.8, 4.3, 5.3], "RPBE": [0.67, 1.21, -0.3, 1.7, 3.1], "bonds_at_the_saddle": "N–H 1.48 Å, N–H 1.16 Å", "log10_prefactor": 12.3}, {"step": "NH3* + N* → NH2* + NH*", "rev-vdW-DF2": [-0.14, 1.05, 2.8, 4.5, 5.6], "r²SCAN+rVV10": [-0.57, 0.86, 4.8, 6.1, 7.0], "optB88-vdW": [-0.14, 1.05, 2.8, 4.5, 5.6], "RPBE": [-0.08, 1.07, 2.6, 4.3, 5.5], "bonds_at_the_saddle": "N–H 1.17 Å, N–H 1.54 Å", "log10_prefactor": 13.7}, {"step": "NH3* → NH2* + H*", "values": "as above"}], "Me-amd*": [{"step": "Me-amd* → CH3NC(CH3)NCH2* + H*", "values": "as above"}, {"step": "Me-amd* + NH3* → HMe-amd* + NH2*", "values": "as above"}]}, "the_precursor_alone": {"about": "One dose and purge of the precursor on the clean face at 400 °C, in rev-vdW-DF2's simulation.", "gases_given_off_less_taken_up_per_nm2": {"H2(g)": 25, "HCN(g)": 14, "Co(Me-amd)2(g)": -3.5}, "left_on_each_nm2": {"C*": 14, "C2*": 0.052}, "one_of_its_routes": "Co(Me-amd)2(g) → Co(s) + 4 HCN(g) + 7 H2(g) + 4 C*", "steps": [{"step": "Co(Me-amd)2(g) → Co(Me-amd)2*", "values": "as above"}, {"step": "Co(Me-amd)2* → Co(CH3NC(CH3)NCH2)(Me-amd)* + H*", "values": "as above"}, {"step": "Co(CH3NC(CH3)NCH2)(Me-amd)* → Co(Me-amd)* + CH3NC(CH3)NCH2*", "values": "as above"}, {"step": "Co(Me-amd)* → Co* + Me-amd*", "values": "as above"}, {"step": "Me-amd* → CH3NC(CH3)NCH2* + H*", "values": "as above"}, {"step": "CH3NC(CH3)NCH2* → CH3NC(CH3)NCH* + H*", "times": "2", "values": "as above"}, {"step": "CH3NC(CH3)NCH* → CH3NC(CH3)NC* + H*", "times": "2", "values": "as above"}, {"step": "CH3NC(CH3)NC* → CH2NC(CH3)NC* + H*", "times": "2", "values": "as above"}, {"step": "CH2NC(CH3)NC* → CHNC(CH3)NC* + H*", "times": "2", "values": "as above"}, {"step": "CHNC(CH3)NC* → CNC(CH3)NC* + H*", "times": "2", "values": "as above"}, {"step": "CNC(CH3)NC* → CNC(CH2)NC* + H*", "times": "2", "values": "as above"}, {"step": "CNC(CH2)NC* → CH2CNC* + CN*", "times": "2", "values": "as above"}, {"step": "CH2CNC* → CH2C* + CN*", "times": "2", "values": "as above"}, {"step": "CH2C* → CHC* + H*", "times": "2", "values": "as above"}, {"step": "CHC* → CH* + C*", "times": "2", "values": "as above"}, {"step": "CH* → C* + H*", "times": "2", "values": "as above"}, {"step": "CN* + H* → HCN*", "times": "4", "values": "as above"}, {"step": "HCN* → HCN(g)", "times": "4", "values": "as above"}, {"step": "2 H* → H2*, with no saddle by assumption", "times": "7", "values": "as above"}, {"step": "H2* → H2(g)", "times": "7", "values": "as above"}, {"step": "Co* → Co(s)", "values": "as above"}]}, "by_thermodynamics": {"about": "Each reactant's most favourable overall reaction by itself or with the film, whatever its rate, among the calculated solids and this network's gases, by rev-vdW-DF2's free energy at 300 °C.", "Co(Me-amd)2": {"reaction": "Co(Me-amd)2(g) → Co(s) + 7/2 C(s) + 2 N2(g) + 9/2 CH4(g)", "electronic energy, and free energy at 200, 300 and 400 °C with each gas at 1 bar, in eV": {"rev-vdW-DF2": [-3.82, -7.5, -8.17, -8.82], "r²SCAN+rVV10": [-3.8, -7.48, -8.15, -8.8], "optB88-vdW": [-3.9, -7.58, -8.25, -8.9], "RPBE": [-4.54, -8.22, -8.89, -9.55]}, "agreement": "The functionals agree on the sign at 300 °C, where they differ by up to 0.74 eV, or 9% of its mean size."}, "NH3": {"reaction": "NH3(g) → 3/2 H2(g) + 1/2 N2(g)", "electronic energy, and free energy at 200, 300 and 400 °C with each gas at 1 bar, in eV": {"rev-vdW-DF2": [0.84, -0.01, -0.12, -0.24], "r²SCAN+rVV10": [0.99, 0.14, 0.03, -0.09], "optB88-vdW": [0.77, -0.08, -0.19, -0.31], "RPBE": [0.8, -0.05, -0.16, -0.28]}, "agreement": "The functionals disagree on the sign at 300 °C, where they differ by up to 0.22 eV, or 176% of its mean size."}}, "decomposition_in_the_gas": {"method": "Single points in Gaussian bases in our DFT code, on PBE0-D3(BJ) structures, for the single steps that a search with the learned potential OrbMol-v2 found likeliest. Saddles have transition-state theory's rates, and bonds that break without one a ceiling, from rejoining at every collision. The rates are for 10 Pa of the vapour in 100 Pa of N2, and are forward ones alone, so less is lost where the products rejoin. Surfaces, chains and routes of several steps aren't counted, and can be far faster. Against 5 measured rates of silanes' and aluminium alkyls' eliminations at high pressure, the rates were off by a mean factor of 18.1 in ωB97M-V, 19.8 in PBE0-D3(BJ) and 86.0 in r²SCAN-D4. As free-energy barriers, in ωB97M-V, 8 differences between them of over 0.2 eV (0.68 on average) were 29% off, and 100% had the right sign. So ωB97M-V missed our pass mark (tenfold, with differences under 50% off and 85% right in sign). No transition metal's rate was checked, nor the slowing at low pressure. These rates aren't in the simulation.", "Co(Me-amd)2": {"fastest_at_400_°C": "Co(Me-amd)2 → CoH(Me-amd) + CH3NC(CH3)NCH2", "log10 of a ceiling on the calculated channels' forward rate per second at 200, 300 and 400 °C": {"ωB97M-V": [-8.4, -3.3, 0.2], "PBE0-D3(BJ)": [-9.8, -4.4, -0.7], "r²SCAN-D4": [-8.3, -3.6, -0.1], "ωB97M(2)": [-9.2, -4.0, -0.3]}}, "NH3": {"fastest_at_400_°C": "NH3 → NH2 + H", "log10 of a ceiling on the calculated channels' forward rate per second at 200, 300 and 400 °C": {"ωB97M-V": [-38.2, -29.6, -23.6], "PBE0-D3(BJ)": [-36.8, -28.6, -22.7], "r²SCAN-D4": [-36.3, -28.1, -22.3], "ωB97M(2)": [-38.4, -29.8, -23.8], "CCSD(T)": [-37.9, -29.4, -23.5]}}}}, "simulated_growth": {"about": "Simulated every 25 °C. Growth is the metal's atoms a nm² in the last cycle, and counts from 0.15. It's unlimited, as in chemical vapour deposition, if it's over 30 or if a dose of the precursor by itself still deposits over a quarter as much after 200 to 1,900 s of it, on the shared steps, which lack any traps or routes that this cycle's add. That deposit may then still be changing, by tenfold or more. What one reactant deposits otherwise is named at about that share, and etching is a net loss of the metal. Such rates assume an endless supply of gas. Self-limited growth needn't be saturated, since the cycle may clear the residues that stop a reactant by itself. A window is where growth is self-limited, the metal's share of the deposit is within 9 at.% of the film's, the precursor doesn't go on depositing with its residues, and no foreign solid is named. One is named only if it's favoured at the end of every dose (in unlimited growth, of the precursor's), among the elements and the incomplete set of compounds, nearly all binary, that were calculated. The face also has to hold over one atom a nm² of each of its foreign elements, even if only in whole ligands, so a solid may be favoured within a window too. Of several, the one that gains most for each of its atoms is named, though another may be more stable. All four functionals put every checked deposition from a halide, a carbonyl or RuO4 too far uphill, by about half of its enthalpy's mean size, so a lack of growth, or etching, may be false even where they agree.", "doubt": "The precursor's carbon has no sink in the model's main runs, so any that stays shuts the face, and limits the growth by assumption. A lack of deposition by the precursor alone, or a window's upper end, is therefore no sign that it's stable. In the other limit, if its carbon can also become graphite with no barrier, which may be too easy, the precursor alone first goes on depositing at 250 °C in rev-vdW-DF2. Only bare C atoms and chains become graphite, so any other fragments can jam the face, and delay that by over 100 K. Each functional takes free Co(Me-amd)2 at its own lowest spin, with 1 unpaired electron in rev-vdW-DF2, but 3 in r²SCAN+rVV10. On the face they all began from rev-vdW-DF2's spin, so one that favours another may bind it too weakly, by up to several tenths of an eV. Near or below the simulated amounts of C*, DFT's layers rebuild the face or react, so their saturation is unsure, and a real face may go on reacting.", "rev-vdW-DF2": {"outcomes": {"50 to 200 °C": "no growth of Co, with solid C favoured", "225 to 325 °C": "self-limited growth, with solid C favoured", "350 to 650 °C": "self-limited growth"}, "°C": [100, 150, 200, 250, 300, 350, 400], "Co in a cycle": [0, 0, 0.013, 0.7, 2.1, 3.5, 3.6], "Co from the precursor alone, with no sink for its carbon": [0, 0, 0, 0, 0, 0, 0], "Co from the precursor alone, if its residues can form solids, and its carbon graphite, with no barrier": [0, 0, 0, 0.4, 1.8, 12, 78], "C left in broken ligands by its first dose": [12, 12, 12, 11, 9.8, 14, 14], "at_200_°C_where_the_cycles_give_no_growth": {"left_on_each_nm2": {"N*": 8.3, "CNC(CH3)NC*": 2.8, "C*": 0.82, "NH*": 0.066}, "most_limiting_step": "CNC(CH2)NC* → CH2CNC* + CN*, in the dose and purge of NH3. Its barrier on the bare face is 1.16 eV. Made ten times faster both ways, it raises the growth a few cycles later from 0.013 to 0.075, the most of 20 tried that pile up no residue. Over the last 20 of 200 more cycles the mean growth is 0.072 with that haste, and 0.013 without."}}, "r²SCAN+rVV10": {"outcomes": {"50 to 100 °C": "no growth of Co, with solid CoN (which is unstable to its elements at 300 °C, and so stands for an impure film) favoured", "125 to 275 °C": "no growth of Co, with solid C favoured", "300 to 325 °C": "self-limited growth, with solid C favoured", "350 to 650 °C": "self-limited growth"}, "°C": [100, 150, 200, 250, 300, 350, 400], "Co in a cycle": [0.0054, 0, 0, 0, 0.5, 1.8, 2.4], "Co from the precursor alone, with no sink for its carbon": [0.0061, 0, 0, 0, 0, 0, 0], "Co from the precursor alone, if its residues can form solids, and its carbon graphite, with no barrier": [0.0061, 0, 0, 0.0067, 0.32, 2.2, 9.3], "C left in broken ligands by its first dose": [12, 12, 12, 12, 12, 8.2, 9.5], "at_275_°C_where_the_cycles_give_no_growth": {"left_on_each_nm2": {"N*": 3.7, "CNC(CH3)NC*": 2.8, "NH*": 0.85, "CN*": 0.2}, "most_limiting_step": "CNC(CH2)NC* → CH2CNC* + CN*, in the dose and purge of NH3. Its barrier on the bare face is 1.30 eV. Made ten times faster both ways, it raises the growth a few cycles later from 0.066 to 0.36, the most of 27 tried that pile up no residue. Over the last 20 of 200 more cycles the mean growth is 0.36 with that haste, and 0.066 without."}}, "optB88-vdW": {"outcomes": {"50 °C": "no growth of Co", "75 to 225 °C": "no growth of Co, with solid C favoured", "250 to 325 °C": "self-limited growth, with solid C favoured", "350 to 650 °C": "self-limited growth"}, "°C": [100, 150, 200, 250, 300, 350, 400], "Co in a cycle": [0, 0, 0, 0.15, 1.5, 2.6, 3.7], "Co from the precursor alone, with no sink for its carbon": [0, 0, 0, 0.02, 0, 0, 0], "Co from the precursor alone, if its residues can form solids, and its carbon graphite, with no barrier": [0, 0, 0, 0.052, 0.79, 2.6, 14], "C left in broken ligands by its first dose": [12, 12, 12, 12, 10, 11, 14], "at_225_°C_where_the_cycles_give_no_growth": {"left_on_each_nm2": {"N*": 8.1, "CNC(CH3)NC*": 2.9, "C*": 0.12, "CNC(CH2)NC*": 0.079}, "most_limiting_step": "CNC(CH2)NC* → CH2CNC* + CN*, in the dose and purge of NH3. Its barrier on the bare face is 1.28 eV. Made ten times faster both ways, it raises the growth a few cycles later from 0.015 to 0.057, the most of 26 tried that pile up no residue. Over the last 20 of 200 more cycles the mean growth is 0.057 with that haste, and 0.015 without."}}, "RPBE": {"outcomes": {"50 to 650 °C": "no growth of Co"}, "°C": [100, 150, 200, 250, 300, 350, 400], "Co in a cycle": [0, 0, 0, 0, 0, 0, 0], "Co from the precursor alone, with no sink for its carbon": [0, 0, 0, 0, 0, 0, 0], "Co from the precursor alone, if its residues can form solids, and its carbon graphite, with no barrier": [0, 0, 0, 0, 0, 0, 0], "C left in broken ligands by its first dose": [0, 0, 0, 0, 0, 0, 0], "at_400_°C_where_the_cycles_give_no_growth": {"left_on_each_nm2": {"N*": 0.43}}}, "rev-vdW-DF2, if every adsorbate crowds every other": {"50 °C": "no growth of Co", "75 to 250 °C": "no growth of Co, with solid C favoured", "275 °C": "no growth of Co", "300 °C": "self-limited growth", "325 °C": "self-limited growth, with solid C favoured", "350 to 375 °C": "no growth of Co, with solid C favoured", "400 to 425 °C": "self-limited growth, with solid C favoured", "450 to 650 °C": "self-limited growth"}}, "one_simulated_cycle": {"about": "Cycle 3 of rev-vdW-DF2's simulation at 375 °C, on each nm². Only the largest amounts are given.", "doses": [{"dose": "Co(Me-amd)2", "gases_given_off_less_taken_up": {"H2(g)": 23, "HCN(g)": 18, "Co(Me-amd)2(g)": -3.5, "N2(g)": 0.011}, "left_after_its_purge": {"C*": 14, "N*": 4.5}}, {"dose": "NH3", "gases_given_off_less_taken_up": {"H2(g)": 38, "NH3(g)": -29, "HCN(g)": 11, "N2(g)": 7.2}, "left_after_its_purge": {"N*": 4.7, "CN*": 3.2, "C*": 0.085}}]}, "simulated_window_up_to_400_°C": {"rev-vdW-DF2": "350 to 400 °C", "r²SCAN+rVV10": "350 to 400 °C", "optB88-vdW": "350 to 400 °C", "RPBE": "none", "agreement": "The functionals disagree on whether there is one.", "rev-vdW-DF2, if every adsorbate crowds every other": "300 °C", "rev-vdW-DF2, if the steps whose tops weren't found have no barrier": "350 to 400 °C", "what the precursor's own deposition leaves of each window if its carbon can also become graphite with no barrier": {"rev-vdW-DF2": "none", "r²SCAN+rVV10": "none", "optB88-vdW": "none"}, "caveat": "Within rev-vdW-DF2's window, a long dose of the precursor by itself favours solid C. It might go on decomposing on that solid, which the model can't show, so a real window may end far lower.", "solids_within_a_cycle": "At 375 °C rev-vdW-DF2 favours solid C after Co(Me-amd)2, by 0.80 eV an atom. The model keeps such atoms on top, for another dose to remove, so a real film may be less pure, or that solid.", "self-limited growth, without the window's other conditions": {"rev-vdW-DF2": "225 to 400 °C", "r²SCAN+rVV10": "300 to 400 °C", "optB88-vdW": "250 to 400 °C", "RPBE": "none"}}}